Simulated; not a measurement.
{"formula": "Ca8Ni2Ag", "space_group": "P-1", "property": "Bader charges", "method": {"name": "r²SCAN, with Bader's analysis of the density", "program": "our DFT code", "known_error": "In our tests on over 100 crystals, our DFT code's and VASP's mean charges of an element differed by 0.01 e in the median, and by about 0.3 e at most, in perchlorates, where our DFT code's match a calculation with all the electrons."}, "notes": ["Sites are numbered by element in the order of the structure's list, and are given only where an element's atoms differ by 0.05 e or more.", "A Bader charge is not an oxidation state: in a salt it's usually smaller, and in an alloy it also counts how the atoms share the space.", "Our own script averages the atoms' charges, and gives any maximum of the density on a bond between two like atoms of a non-metal or metalloid to those atoms.", "Electrons between the atoms, as in an electride, count as an atom's unless the density has a maximum there."], "values": {"mean_charges_e": {"Ca": 0.99, "Ni": -2.67, "Ag": -2.6}, "charges_of_unlike_sites_e": {"Ca1": 1.1, "Ca2": 1.07, "Ca3": 1.08, "Ca4": 0.72}, "mean_basin_volumes_Å3": {"Ca": 23.0, "Ni": 50.4, "Ag": 62.0}}, "structure": {"cell": {"a": 6.65, "b": 7.282, "c": 7.319, "alpha": 88.75, "beta": 78.64, "gamma": 87.15}, "sites": [["Ca", "2i", 0.1796, 0.2899, 0.5903], ["Ca", "2i", 0.2557, 0.3938, 0.0658], ["Ca", "2i", 0.2817, 0.7723, 0.6977], ["Ca", "2i", 0.3283, 0.885, 0.2133], ["Ni", "2i", 0.4557, 0.5437, 0.3582], ["Ag", "1a", 0, 0, 0]], "relaxed_in": "r²SCAN", "starting_structure": "a calculated one from the Alexandria database"}, "ground_state": {"method": "r²SCAN", "program": "our DFT code", "energy_above_hull_meV_per_atom": 51, "magnetic_order": "none"}, "run_times": {"this_property": ["Our DFT code, r²SCAN single point with Bader charges (11 atoms, 280 k-points): 35 s on 16 vCPUs (AMD EPYC)."]}}